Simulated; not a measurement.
{"formula": "Ba2Ir2In", "space_group": "C2/c", "property": "orbital make-up of the electronic states", "method": {"name": "r²SCAN, with Löwdin's projections of the states", "program": "our DFT code", "known_error": "In our tests on 61 crystals, our DFT code and VASP agreed within 0.05 eV on a centre and 1 point on a share nine times in ten, but another choice of orbitals often changes a share by 10 to 60% of itself, and typically moves a centre by 0.1 eV, or by 0.3 for an early metal's d and 0.7 for a metal's p."}, "notes": ["Our DFT code projects the states on free atoms' orbitals, made orthogonal by Löwdin's method, and our own script averages over energy, so counts and shares are approximate.", "A shell's centre is the mean energy of the middle 80% of its filled states, over all its element's atoms, and its marks are the means around their 10% and 90% points. Its count includes its share of the bonds, so a formally empty shell has one too.", "Energies are from the Fermi level, and states are counted down to −12 eV, or −17 for Ba 5p, In 5s and In 5p. A shell may have gaps between its marks, so its centre is a mean and needn't be a level. Weight in a distant band can pull a mark far out, and the centre too.", "Densities of states are of both spins, and are converged to about 5%, except beside narrow peaks and in dips. Those at the Fermi level are averaged over about 0.1 eV, so beside a steep edge they take in its tail.", "The rest of the states lies in shells that aren't named, such as most elements' outer s, or in no orbital, as between the atoms. Most metals' empty p shells aren't projected on, so their neighbours' counts and shares take in part of that weight.", "The empty d shell of Ba is projected on for the shares, and not for the counts.", "The d shell of Ba is wide enough to take in part of the neighbours' states, so its weight at the Fermi level can be too high.", "These states are calculated without spin–orbit coupling, which would split Ba 5p, In 5p and Ir 5d."], "values": {"filled_shells": {"Ba 5p": {"electrons_per_atom": 5.9, "centre_eV": -13.47, "lower_mark_eV": -14.0, "upper_mark_eV": -12.9}, "Ir 5d": {"electrons_per_atom": 8.4, "centre_eV": -2.01, "lower_mark_eV": -3.4, "upper_mark_eV": -0.8}, "In 5s": {"electrons_per_atom": 1.5, "centre_eV": -5.6, "lower_mark_eV": -6.7, "upper_mark_eV": -1.9}, "In 5p": {"electrons_per_atom": 2.4, "centre_eV": -2.35, "lower_mark_eV": -6.6, "upper_mark_eV": -0.6}}, "states_at_the_fermi_level_per_eV_per_atom": 0.47, "mean_states_per_eV_per_atom_in_ranges_from_the_fermi_level": {"−1.5 to 0 eV": 0.99, "−0.3 to 0 eV": 0.42, "0 to 0.3 eV": 0.45, "0 to 1.5 eV": 0.56}, "shares_at_the_fermi_level_percent": {"Ir 5d": 36, "In 5p": 25, "Ba 5d": 21, "In 5s": 2, "the rest": 17}, "states_at_the_fermi_level_per_eV_per_atom_of_its_element": {"Ba 5d": 0.24, "Ir 5d": 0.42, "In 5s": 0.044, "In 5p": 0.58}}, "structure": {"cell": {"a": 10.559, "b": 6.42, "c": 8.214, "beta": 102.41}, "sites": [["Ba", "8f", 0.1463, 0.1369, 0.1412], ["Ir", "8f", 0.1476, 0.343, 0.5099], ["In", "4e", 0, 0.5853, 0.25]], "relaxed_in": "r²SCAN", "starting_structure": "a calculated one from the Alexandria database"}, "ground_state": {"method": "r²SCAN", "program": "our DFT code", "energy_above_hull_meV_per_atom": 80, "magnetic_order": "none"}, "repeats": [{"of": "the analysis of the shells", "report": ["Our own script projected VASP's r²SCAN states of our DFT code's structure on free atoms' orbitals, made orthogonal by Löwdin's method, so counts and shares are approximate.", "Filled states per atom, of the shells that this analysis covers, with their centre, and in brackets their mean energies around the 10% and the 90% mark: Ba 5p, 5.9 electrons at −13.46 eV (−13.95 to −12.87); Ir 5d, 8.4 electrons at −2.01 eV (−3.42 to −0.78); In 5s, 1.5 electrons at −5.57 eV (−6.68 to −1.87); In 5p, 2.3 electrons at −2.34 eV (−6.61 to −0.55).", "Energies are from the Fermi level, and states are counted down to −12 eV, or −17 for Ba 5p, In 5s and In 5p. A shell may have gaps between its marks, and a little weight in a distant band can pull either one far out."]}, {"of": "the analysis of the Fermi level", "report": ["Our own script projected VASP's r²SCAN states of our DFT code's structure on free atoms' orbitals, made orthogonal by Löwdin's method, so counts and shares are approximate.", "States at the Fermi level, per eV and per atom of each element: Ba 5d 0.241, Ir 5d 0.419, In 5s 0.044 and In 5p 0.572. So the states there are 21% Ba 5d, 36% Ir 5d, 2% In 5s, 24% In 5p and 17% in other orbitals. The d shell of Ba is wide enough to take in part of its neighbours' states, so its share can be too high.", "All the states, of both spins, per eV and atom: 0.469 at the Fermi level. Below it they average 0.417 over 0.3 eV and 0.992 over 1.5 eV, and above it 0.454 and 0.560.", "Within 1.5 eV of the Fermi level, and averaged over about 0.1 eV, that density is highest (2.13) at the lower end of that range. It is lowest (0.37) at +0.45 eV."]}], "notes_on_the_results": {"notes": ["Within 1.5 eV of the Fermi level the density of states, per eV and atom and averaged over about 0.1 eV, is highest (2.11) at the lower end of that range. Within 1.5 eV of the Fermi level it is lowest (0.37) at +0.45 eV."]}, "run_times": {"this_property": ["Our DFT code, r²SCAN single point with density of states, 2 runs (10 atoms, 245 k-points, 1,152-point k-mesh for the density of states): 44 to 48 s each on 16 vCPUs (AMD EPYC).", "Of these, the runs added for the analysis of the shells (methods run: r²SCAN) used 13 vCPU-minutes.", "Of these, the runs added for the analysis of the Fermi level (methods run: r²SCAN) used 12 vCPU-minutes.", "A calculation may also rest on runs that weren't added for it."]}}